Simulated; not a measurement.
{"formula": "Ba2MgC6O6N6", "space_group": "R-3", "property": "elastic stiffness", "method": {"name": "r²SCAN, from the stresses under strains of about 1% with the atoms relaxed, at 0 K", "program": "dft", "known_error": "In our tests of r²SCAN on semiconductors and insulators without moments, the bulk modulus was typically 6% from the measured one (167 crystals), and the shear modulus 4%, mostly too high (57)."}, "notes": ["The constants are the independent ones, in Voigt's notation, with x along a and y in the plane of a and b.", "The first three moduli are a polycrystal's, as Hill's means of Reuss's and Voigt's bounds, and they give the sound speeds and the Debye temperature. The hydrostatic bulk modulus is a single crystal's, in the limit of zero pressure. The minimum conductivity is Cahill's estimate of what vibrations alone would carry in the same solid fully disordered, at high temperature, and isn't the crystal's.", "An elastically stable crystal can still have unstable vibrations.", "The remaining notes are on the crystal's structure and ground state.", "The gap in r²SCAN is typically 20 to 30% too narrow, by our tests."], "caution": "Some of these results are doubtful; see the notes after them.", "structure": {"cell": {"a": 6.986, "c": 16.975}, "sites": [["Ba", "6c", 0, 0, 0.216], ["Mg", "3a", 0, 0, 0], ["C", "18f", 0.0583, 0.2121, 0.5896], ["O", "18f", 0.0265, 0.7772, 0.0778], ["N", "18f", 0.0595, 0.219, 0.4101]], "relaxed_in": "r²SCAN", "starting_structure": "a measured one from the Crystallography Open Database"}, "values": {"bulk_modulus_GPa": 71.6, "shear_modulus_GPa": 34.6, "young_modulus_GPa": 89.4, "poisson_ratio": 0.29, "elastically_stable": true, "elastic_constants_GPa": {"C11": 197, "C12": 46.0, "C13": 35.6, "C33": 79.2, "C44": 14.5, "C14": -8.5, "C15": 1.8}, "density_g_per_cm3": 3.83, "hydrostatic_bulk_modulus_GPa": 64.5, "bulk_modulus_bounds_GPa": [64.5, 78.7], "shear_modulus_bounds_GPa": [24.5, 44.7], "universal_anisotropy_index": 4.3, "bulk_over_shear_modulus": 2.07, "young_moduli_along_x_y_z_GPa": [169, 169, 68.8], "linear_compressibilities_along_x_y_z_per_TPa": [2.61, 2.61, 10.3], "longitudinal_sound_speed_km_per_s": 5.55, "transverse_sound_speed_km_per_s": 3.01, "mean_sound_speed_km_per_s": 3.36, "debye_temperature_K": 444, "minimum_lattice_thermal_conductivity_W_per_m_K": 1.3}, "ground_state": {"method": "r²SCAN", "program": "dft", "energy_above_hull_meV_per_atom": 2, "magnetic_order": "none"}, "notes_on_the_results": {"notes": ["The crystal is so anisotropic that its polycrystal's shear modulus, and what follows from that, is only a rough guide."]}, "run_times": {"this_property": ["r²SCAN relaxation in a fixed cell for the elastic constants, 5 runs (21 atoms, 98 k-points): from 8 s (3 steps) to 24 s (6 steps) on 16 vCPUs (AMD EPYC), summing to 96 s."]}}